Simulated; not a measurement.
{"formula": "K4Ge9O20", "space_group": "I4_1/a", "property": "orbital make-up of the electronic states", "method": {"name": "r²SCAN, with Löwdin's projections of the states", "program": "our DFT code", "known_error": "In our tests on 61 crystals, our DFT code and VASP agreed within 0.05 eV on a centre and 1 point on a share nine times in ten, but another choice of orbitals often changes a share by 10 to 60% of itself, and typically moves a centre by 0.1 eV, or by 0.3 for an early metal's d and 0.7 for a metal's p."}, "notes": ["Our DFT code projects the states on free atoms' orbitals, made orthogonal by Löwdin's method, and our own script averages over energy, so counts and shares are approximate.", "A shell's centre is the mean energy of the middle 80% of its filled states, over all its element's atoms, and its marks are the means around their 10% and 90% points. Its count includes its share of the bonds, so a formally empty shell has one too.", "What a shell has below the lowest energy that is counted, as in the 2s bands of N, O and F, is left out, so its count can be short.", "Energies are from the valence-band top, and states are counted down to −12 eV, or −17 for K 3p and Ge 4s. A shell may have gaps between its marks, so its centre is a mean and needn't be a level. Weight in a distant band can pull a mark far out, and the centre too.", "The shares of the highest filled and the lowest empty state are means over any states that are degenerate with them. Those within 0.3 eV can differ, since a flatter band nearby can outweigh that state.", "The remaining notes are on the crystal's structure and ground state.", "The gap in r²SCAN is typically 20 to 30% too narrow, by our tests."], "caution": "Some of these results are doubtful; see the notes after them.", "structure": {"origin_choice": 2, "cell": {"a": 15.777, "c": 7.542}, "sites": [["K", "16f", 0.0861, 0.0569, 0.1561], ["Ge", "4a", 0, 0.25, 0.125], ["Ge", "16f", 0.024, 0.342, 0.7586], ["Ge", "16f", 0.1409, 0.057, 0.683], ["O", "16f", 0.0212, 0.3283, 0.5062], ["O", "16f", 0.0284, 0.3391, 0.0013], ["O", "16f", 0.0375, 0.0571, 0.7628], ["O", "16f", 0.1272, 0.4009, 0.7513], ["O", "16f", 0.1731, 0.4539, 0.3768]], "relaxed_in": "r²SCAN", "starting_structure": "a calculated one from the Materials Project"}, "values": {"filled_shells": {"K 3p": {"electrons_per_atom": 6.0, "centre_eV": -10.65, "lower_mark_eV": -10.7, "upper_mark_eV": -10.6}, "Ge 4s": {"electrons_per_atom": 0.6, "centre_eV": -7.13, "lower_mark_eV": -8.7, "upper_mark_eV": -4.5}, "Ge 4p": {"electrons_per_atom": 1.0, "centre_eV": -3.9, "lower_mark_eV": -5.9, "upper_mark_eV": -1.9}, "O 2p": {"electrons_per_atom": 5.0, "centre_eV": -2.06, "lower_mark_eV": -5.7, "upper_mark_eV": -0.2}}, "shares_within_0.3_eV_of_the_valence_band_top_percent": {"O 2p": 97, "Ge 4p": 1, "the rest": 2}, "shares_within_0.3_eV_of_the_conduction_band_bottom_percent": {"Ge 4s": 31, "O 2p": 13, "Ge 4p": 2, "the rest": 54}, "shares_of_the_highest_filled_state_percent": {"O 2p": 98, "the rest": 2}, "shares_of_the_lowest_empty_state_percent": {"Ge 4s": 30, "O 2p": 11, "Ge 4p": 2, "the rest": 58}}, "ground_state": {"method": "r²SCAN", "program": "our DFT code", "energy_above_hull_meV_per_atom": 0, "magnetic_order": "none"}, "notes_on_the_results": {"notes": ["The highest energy at which K 3p holds most of the states is −10.57 eV, and the next band begins 1.55 eV above that.", "The rest of the states lies in shells that aren't named, such as most elements' outer s, or in no orbital, as between the atoms. At the conduction-band bottom it is so large that the named shells are a poor description. Most metals' empty p shells aren't projected on, so their neighbours' counts and shares take in part of that weight."]}, "run_times": {"this_property": ["Our DFT code, r²SCAN single point with density of states (66 atoms, 4×4×4 k-mesh, 8×8×8 k-mesh for the density of states): 5.5 min on 16 vCPUs (AMD EPYC)."]}}